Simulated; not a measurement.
{"formula": "CdSiAsP", "space_group": "Cc", "property": "Bader charges", "method": {"name": "r²SCAN, with Bader's analysis of the density", "program": "our DFT code", "known_error": "In our tests on over 100 crystals, our DFT code's and VASP's mean charges of an element differed by 0.01 e in the median, and by about 0.3 e at most, in perchlorates, where our DFT code's match a calculation with all the electrons."}, "notes": ["A Bader charge is not an oxidation state: in a salt it's usually smaller, and in an alloy it also counts how the atoms share the space.", "Our own script averages the atoms' charges, and gives any maximum of the density on a bond between two like atoms of a non-metal or metalloid to those atoms.", "The remaining notes are on the crystal's structure and ground state.", "The gap in r²SCAN is typically 20 to 30% too narrow, by our tests."], "values": {"mean_charges_e": {"Cd": 0.62, "Si": 1.75, "As": -1.01, "P": -1.37}, "mean_basin_volumes_Å3": {"Cd": 21.6, "Si": 11.1, "As": 29.4, "P": 28.1}}, "structure": {"cell": {"a": 8.217, "b": 8.213, "c": 6.694, "beta": 127.05}, "sites": [["Cd", "4a", 0, 0.1332, 0], ["Si", "4a", 0.0128, 0.38, 0.5], ["As", "4a", 0.1545, 0.1443, 0.7493], ["P", "4a", 0.1121, 0.3991, 0.251]], "relaxed_in": "r²SCAN", "starting_structure": "a calculated one from the Open Quantum Materials Database"}, "ground_state": {"method": "r²SCAN", "program": "our DFT code", "energy_above_hull_meV_per_atom": 3, "magnetic_order": "none"}, "run_times": {"this_property": ["Our DFT code, r²SCAN single point with Bader charges (8 atoms, 245 k-points): 33 s on 4 vCPUs (AMD EPYC)."]}}